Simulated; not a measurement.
{"formula": "SrNiO3", "space_group": "P6_3mc", "property": "Seebeck coefficient against doping and temperature", "of": {"carriers": "electrons"}, "method": {"name": "Boltzmann equation at a constant relaxation time, on HSE06's bands with spin–orbit coupling, as our own script fitted them to its levels and r²SCAN's", "program": "The DFT code and BoltzTraP2 26.3.1", "known_error": "In our only tests with gaps over 1 eV in r²SCAN, on three oxides and TiCoSb, whose gaps reach 2.2 eV, it fell short of all 14 measured coefficients, typically by a third."}, "notes": ["BoltzTraP2 interpolated the bands from 112 k-points that symmetry leaves distinct, and misses further points near the edges by about 6 meV.", "Each mass is that of one parabolic band with as many electrons and the same conductivity or Seebeck coefficient.", "The values without an axis are for grains of all orientations side by side.", "While one sign of carrier conducts, the coefficient depends on how the relaxation time changes with energy, and not on its length. The second set of values has scattering in proportion to the density of states, which in doped crystals missed measurements by more, nearly always falling short, and sometimes had the wrong sign.", "Doping only moves the Fermi level in the static crystal's bands, which is crude at 10²¹ per cm³. Phonon drag and polarons are left out, and whether the crystal can be so doped or so heated isn't calculated.", "The remaining notes are on the crystal's structure and ground state.", "In a compound of low-spin Fe, Co or Ni without moments, the gap in r²SCAN+U can be too wide as well as too narrow."], "caution": "Some of these results are doubtful; see the notes after them.", "values": {"net_doping_per_cm3": [1e+18, 1e+19, 1e+20, 1e+21], "seebeck_coefficient_microvolt_per_K": {"300 K": [-704, -506, -310, -132], "600 K": [-790, -592, -394, -202], "900 K": [-835, -637, -439, -243]}, "seebeck_coefficient_with_scattering_by_density_of_states_microvolt_per_K": {"300 K": [-637, -439, -246, -78], "600 K": [-730, -532, -334, -145], "900 K": [-783, -585, -387, -192]}, "seebeck_coefficient_by_axis_microvolt_per_K": {"a": {"300 K": [-700, -502, -306, -124], "600 K": [-783, -584, -387, -194], "900 K": [-833, -635, -437, -242]}, "c": {"300 K": [-708, -510, -315, -141], "600 K": [-797, -598, -401, -208], "900 K": [-838, -639, -441, -244]}}, "conductivity_over_relaxation_time_1e18_per_ohm_m_s": {"300 K": [0.016, 0.16, 1.6, 14], "600 K": [0.012, 0.12, 1.1, 10], "900 K": [0.0084, 0.084, 0.84, 7.8]}, "conductivity_over_relaxation_time_by_axis_1e18_per_ohm_m_s": {"a": {"300 K": [0.013, 0.13, 1.3, 11], "600 K": [0.0087, 0.087, 0.86, 7.7], "900 K": [0.0061, 0.061, 0.61, 5.6]}, "c": {"300 K": [0.023, 0.23, 2.3, 21], "600 K": [0.018, 0.18, 1.7, 16], "900 K": [0.013, 0.13, 1.3, 12]}}, "fermi_level_above_the_conduction_band_bottom_eV": {"300 K": [-0.15, -0.09, -0.03, 0.05], "600 K": [-0.36, -0.24, -0.12, 0.01], "900 K": [-0.6, -0.42, -0.24, -0.06]}, "conductivity_mass_in_electron_masses": {"300 K": [1.7, 1.7, 1.8, 2.0], "600 K": [2.4, 2.4, 2.5, 2.7], "900 K": [3.3, 3.3, 3.4, 3.6]}, "seebeck_mass_in_electron_masses": {"300 K": [5.1, 5.1, 5.1, 5.1], "600 K": [5.0, 5.0, 5.0, 4.9], "900 K": [4.7, 4.7, 4.7, 4.6]}, "highest_power_factor_over_relaxation_time_1e10_W_per_m_K2_s": {"300 K": 26, "600 K": 43, "900 K": 46}, "doping_at_that_power_factor_per_cm3": {"300 K": 7e+20, "600 K": 1e+21, "900 K": 1e+21}, "seebeck_coefficient_at_that_power_factor_microvolt_per_K": {"300 K": -159, "600 K": -202, "900 K": -243}, "gap_of_these_bands_eV": 3.05}, "structure": {"cell": {"a": 5.386, "c": 4.765}, "sites": [["Sr", "2b", "1/3", "2/3", 0], ["Ni", "2a", 0, 0, 0.1888], ["O", "6c", 0.1532, 0.8468, 0.4371]], "relaxed_in": "r²SCAN+U (U = 2.4 eV on Ni)", "starting_structure": "a calculated one from the Alexandria database"}, "ground_state": {"method": "r²SCAN+U", "program": "dft", "energy_above_hull_meV_per_atom": 16, "magnetic_order": "none"}, "notes_on_the_results": {"notes": ["The bands are r²SCAN's, corrected by a fit to HSE06's own levels at 81 k-points. Near the edges the fit misses a point that is left out of it by about 30 meV, on average.", "The bands have a gap of 3.05 eV, against a gap of 1.72 eV in r²SCAN with spin–orbit coupling.", "Within 0.3 eV of their bottom, the conduction bands have minima at a point near k = (0.5, 0, 0.36) (6 valleys), at L (3 valleys, in one spin–orbit branch, 0.10 eV higher), at Γ (one valley, 0.17 eV higher), at Γ (one valley, 0.21 eV higher) and further off at other points. Here k is in the reciprocal axes of the conventional cell. Near the valence band's top the fit misses one of HSE06's own levels by 80 meV. Valleys with a barrier of under 15 meV between them count as one. Where the coupling parts the spins, a valley that is named for a point may lie beside it.", "The highest power factor is sought among the dopings of 10¹⁷ to 10²¹ per cm³ that give the coefficient the carriers' own sign, and leave the Fermi level within 0.5 eV of the gap. At 600 and 900 K it is still rising at one of those limits.", "The remaining notes are on the crystal's structure and ground state.", "The crystal lies 16 meV per atom above another structure of this formula, one from our own calculations in space group Pnma."]}, "run_times": {"this_property": ["r²SCAN single point, 2 runs (10 atoms): 7 s (5×5×5 k-mesh) and 10 s (392 k-points) on 4 vCPUs (AMD EPYC).", "r²SCAN single point with band energies, 2 runs (10 atoms, 5×5×5 k-mesh): 8 s (bands at 24 k-points) and 14 s (bands at 70 k-points) on 4 vCPUs (AMD EPYC).", "r²SCAN+SOC single point with band energies, 4 runs (10 atoms, 5×5×5 k-mesh): from 9 s (bands at 21 k-points) to 19 s (bands at 82 k-points) on 16 vCPUs (AMD EPYC), summing to 54 s.", "r²SCAN+SOC single point with band energies (10 atoms, 5×5×5 k-mesh, bands at 9 k-points): 19 s on 4 vCPUs (AMD EPYC).", "Gaussian-process model of a hybrid's correction to the bands, 5 runs: 1 to 4 s each on 4 vCPUs (AMD EPYC), summing to 11 s.", "HSE06+SOC single point with band energies, 4 runs (10 atoms, 36 k-points, light settings): from 2.1 min to 2.2 min (both of those: bands at 17 k-points) on 16 vCPUs (AMD EPYC), summing to 8.7 min.", "BoltzTraP2, band interpolation and Boltzmann transport (10 atoms, 24 bands, 112 irreducible k-points): 10 s on 4 vCPUs (AMD EPYC).", "BoltzTraP2, band interpolation and search for valleys (10 atoms, 24 bands, 112 irreducible k-points): 4 s on 4 vCPUs (AMD EPYC).", "Together these used 2.6 vCPU-hours."]}}